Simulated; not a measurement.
{"material": "amorphous Ta₆₄Ti₂₆Zr₁₀ oxide", "family": "amorphous high-κ oxides", "design": {"base": "Ta", "second": "Zr", "second_percent": 10, "third": "Ti", "third_percent": 26, "fourth": null, "fourth_percent": 0, "nitrogen": 0}, "nominal_atomic_percent": {"O": 69.88, "Ta": 19.28, "Ti": 7.83, "Zr": 3.01}, "method": "The learned potential PET-MAD-S 1.6 cooled 6 melts of about 102 atoms (starting temperature 4000 to 4400 K) at 87 to 96 K/ps, with its pressure corrected to DFT's, to 45% of their starting temperature, and then to 300 K in a few ps. r²SCAN+rVV10 then relaxed each glass's atoms and volume at 0 K. Springs kept the hot anions from pairing. So fast a quench leaves more disorder than a real glass has, and the composition may really crystallise or unmix. VASP then calculated the cells in r²SCAN+rVV10 at one k-point, without spin. A cell counts as relaxed if no force is over 0.15 eV/Å. A learned potential proposes how the ions follow a strain or a field, and directions in which it slides are pinned. That can leave one cell's modulus a fifth too high. The moduli are Voigt's averages, an upper bound. Neighbours are counted within 1.32 times the cation's usual distance to its three nearest anions, and their means are over the cations. The mean bond length averages each kind of bond's median. The formation energy is from the elements' crystals and molecules, whose runs had their own cutoff and k-meshes, with no correction. The electrons' responses are plain r²SCAN's. The spectrum is of independent electrons on a finer mesh, with the empty bands raised by HSE06's shift. Tauc's line is fitted where α is 30,000 to 200,000 per cm, and no gap is given where it ends well below the cells' lowest transitions. The index is at 633 nm, from ε∞ in a finite field, with that spectrum's dispersion.", "check_against_measurements": {"summary": "Against measurements on dense films and bulk glasses of oxides and oxynitrides, this method's mean error, and its root-mean-square error in a change, were: density 1% low and 5% (45 cases); Young's modulus 18% low and 21% (29 cases); index 1% high and 3% (34 cases); dielectric constant κ 3% low and 37% (76 cases); Tauc gap 13% low and 23% (31 cases, and 1 with no value). Over amorphous materials of all sorts, they were 1% high and 2% for 50 bond lengths, and 1% high and 13% for 53 coordination numbers. No formation energy or thermal conductivity was compared.", "properties": {"density": {"bar": "met", "least_change_taken_as_resolved": "12%"}, "Young's modulus": {"bar": "missed, with an error in a change of 21% (23% among films), against a bar of 11% and 64% for predicting no change", "least_change_taken_as_resolved": "26%"}, "refractive index": {"bar": "missed, with an error in a change of 4.1% among films, against a bar of 3.5% and 19% for predicting no change", "least_change_taken_as_resolved": "7%"}, "dielectric constant κ": {"bar": "missed, with an error in a change of 37% (45% among films), against a bar of 15% and 90% for predicting no change", "least_change_taken_as_resolved": "57%"}, "Tauc gap": {"bar": "missed, with an error in a change of 23%, against a bar of 9% and 39% for predicting no change", "least_change_taken_as_resolved": "26%"}, "mean bond length": {"bar": "missed, with an error in a change of 2.7% among films, against a bar of 2% and 22% for predicting no change", "least_change_taken_as_resolved": "4%"}, "mean coordination number": {"bar": "missed, with an error in a change of 13% (15% among films), against a bar of 10% and 69% for predicting no change", "least_change_taken_as_resolved": "17%"}}}, "density_g_per_cm3": {"mean": 6.783, "standard_error": 0.108, "cells": 6}, "youngs_modulus_gpa": {"mean": 113.194, "standard_error": 5.715, "cells": 6}, "refractive_index": {"mean": 2.225, "standard_error": 0.012, "cells": 4}, "static_dielectric_constant": {"mean": 22.573, "standard_error": 0.686, "cells": 4}, "tauc_gap_ev": {"mean": 4.438, "standard_error": 0.019, "cells": 4}, "mean_coordination": {"mean": 5.793, "standard_error": 0.053, "cells": 6}, "mean_bond_length_angstrom": {"mean": 1.975, "standard_error": 0.003, "cells": 6}, "formation_energy_ev_per_atom": {"mean": -3.151, "standard_error": 0.005, "cells": 6}, "reuss_lower_bound_on_youngs_modulus_gpa": 107.252, "neighbours": {"O": {"Ta": {"number": 1.618, "median_distance_angstrom": 1.966}, "Ti": {"number": 0.602, "median_distance_angstrom": 1.918}, "Zr": {"number": 0.276, "median_distance_angstrom": 2.146}}, "Ta": {"O": {"number": 5.856, "median_distance_angstrom": 1.966}}, "Ti": {"O": {"number": 5.354, "median_distance_angstrom": 1.918}}, "Zr": {"O": {"number": 6.556, "median_distance_angstrom": 2.146}}}, "spectrum": {"note": "Near and below the gap it includes the defect states that so fast a quench leaves.", "photon_energy_ev": [3.4, 3.9, 4.4, 4.9, 5.4, 5.9, 6.4, 6.9, 7.4], "epsilon_2": [0.0, 0.0, 0.023, 0.812, 2.931, 4.763, 5.865, 5.978, 5.78]}, "notes_on_the_results": {"remarks": ["HSE06's highest filled and lowest empty levels at Γ, which may be a defect's, lie 4.57, 4.46, 4.55, 4.34 eV apart in the cells. It puts the six levels on each side of the gap 1.16 eV further apart, on average, than r²SCAN does.", "Tauc's line is fitted to the cells' mean r²SCAN spectrum of independent electrons, raised by that much, where α is 30,000 to 200,000 cm⁻¹. α first reaches 10,000 cm⁻¹ at 4.60 eV and 100,000 cm⁻¹ at 5.00 eV.", "The cells' own indices are 2.209, 2.257, 2.203, 2.232, and those cells' mean density is 6.900 g/cm³."]}, "run_times": ["melt and quench on the learned potential PET-MAD-S 1.6 (with VASP's single points, to correct its pressure), 6 runs (96 to 103 atoms): 3,374 to 7,389 s each on 4 vCPUs (AMD EPYC, Intel Xeon).", "r²SCAN+rVV10 relaxation in VASP, 6 runs (96 to 103 atoms): 501 to 2,192 s each on 16 vCPUs (AMD EPYC, Intel Xeon).", "r²SCAN response to a field in VASP, 4 runs (103 atoms): 1,257 to 1,794 s each on 16 vCPUs (AMD EPYC, Intel Xeon).", "r²SCAN+rVV10 force constants in VASP, 4 runs (103 atoms): 470 to 630 s each on 16 vCPUs (AMD EPYC).", "r²SCAN+rVV10 elastic constants in VASP, 6 runs (96 to 103 atoms): 791 to 2,184 s each on 16 vCPUs (AMD EPYC, Intel Xeon).", "HSE06 levels in VASP, 4 runs (103 atoms): 173 to 358 s each on 16 vCPUs (AMD EPYC, Intel Xeon).", "r²SCAN optical spectrum in VASP, 4 runs (103 atoms): 513 to 672 s each on 16 vCPUs (AMD EPYC, Intel Xeon)."]}